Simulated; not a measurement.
{"formula": "ScMnPd2", "space_group": "Fm-3m", "property": "optical response and colour of a metal", "method": {"name": "r²SCAN", "program": "dft", "known_error": "In our tests on 21 metals, its reflectance near 633 nm missed the measured one by 4 percentage points in the median, but by 19 to 28 in copper, TiN and AuAl₂, and in an earlier test by 38 in VN."}, "notes": ["The spectrum is that of independent particles, without local fields or spin–orbit coupling. The free electrons' damping isn't calculated, but taken as 0.1 eV. The transitions between bands are smeared by 0.1 eV, and their lifetimes, which would smooth peaks and dips, are left out.", "A reflectance is a flat surface's at normal incidence, and the colour is that of its mirror reflection in daylight. They and ε are means over polarisations. The film is free-standing and has that mean ε, and the sunlight is AM1.5G. The sphere is far smaller than the wavelength, and a value for a range is a mean over photon energy. The dip is the lowest clear local minimum from 390 to 750 nm, and its place is only rough.", "These are the figures of the magnetic order that is given, and can change much with that order. The plasma energy and colour can be far off if the moments are false.", "The lowest plasmon is taken as the first energy at which ε₁ rises through zero with an ε₂ under 2, or under 5 if that zero is sharp. The strongest peak of energy loss can lie far higher. Over 8 eV ε₁ often grazes zero, so the plasmon can be many eV wide, and another zero could have counted. Its energy hasn't been tested against measurement.", "The remaining notes are on the crystal's structure and ground state.", "r²SCAN can give a metal moments that are too large, or that the real one lacks, and can choose the wrong order."], "values": {"unscreened_plasma_energy_of_free_electrons_eV": 6.68, "lowest_plasmon_eV": 9.6, "interband_onset_eV": null, "reflectance_percent": {"450 nm": 34, "550 nm": 34, "633 nm": 37, "650 nm": 43}, "permittivity_at_633_nm": {"ε1": -1.2, "ε2": 5.1}, "dip_in_reflectance": {"wavelength_nm": 500, "reflectance_percent": 31}, "interband_ε2": {"0.5 eV": 39, "0.75 eV": 9.2, "1 eV": 4.1, "1.25 eV": 3.1, "1.5 eV": 3.2, "2 eV": 4.8, "3 eV": 9.5, "5 eV": 10}, "plasmonic_quality_−ε1/ε2_at_633_nm": 0.23, "colour_CIELAB": {"L*": 65, "a*": 3, "b*": -1, "C*": 3}, "sunlight_absorbed_by_an_opaque_piece_percent": 36, "daylight_through_a_10_nm_film_percent": 52, "absorption_of_a_small_sphere_in_water_um2_per_um3": {"400 to 700 nm": 25, "700 to 1350 nm": 7.7}, "mean_interband_ε2_from_800_to_2500_nm": 8.4}, "structure": {"cell": {"a": 6.404}, "sites": [["Sc", "4a", 0, 0, 0], ["Mn", "4b", 0.5, 0.5, 0.5], ["Pd", "8c", 0.25, 0.25, 0.25]], "relaxed_in": "r²SCAN", "starting_structure": "a calculated one from the Alexandria database"}, "ground_state": {"method": "r²SCAN", "program": "dft", "energy_above_hull_meV_per_atom": 14, "magnetic_order": "ferromagnetic"}, "notes_on_the_results": {"notes": ["The mean ε₁ first rises through zero at 2.02 eV, but with an ε₂ of 5.6 that is too damped to count as a plasmon. The lowest zero that is sharp, or has little loss, is the plasmon at 9.60 eV.", "Up to 8 eV, the mean ε₂ of the transitions between bands has a local peak of 15 at 4.3 eV. It is already over 1 at 0.3 eV, the lowest energy that is looked at, so no onset is given. A clear window, in which it stays under 1 just above the plasmon, is looked for only where the plasmon lies under 5 eV.", "Between 0.5 and 5 eV, a small sphere of it in water absorbs with its most prominent peak at 1.84 eV, where its cross-section for each volume is 43 μm² per μm³ and ε is −3.5 + 4.6i. The sphere's plasmon needs ε₁ near −3.5 and a small ε₂."]}, "run_times": {"this_property": ["r²SCAN single point with independent-particle optics (4 atoms, 3,456 k-points, 76 bands, k·p interpolation between the k-points, spin-polarised): 69 s on 4 vCPUs (AMD EPYC)."]}}